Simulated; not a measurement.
{"formula": "Nb4NiP", "space_group": "P4/mcc", "property": "surface energy and work function", "of": {"face": "(1 0 1)", "termination": "2 Nb, with NiP at 0.34 Å beneath it as cut"}, "method": {"name": "r²SCAN on a slab", "program": "dft", "known_error": "In our r²SCAN tests, work functions were 0.2 eV too low on average and up to 0.7 (37 faces of 16 crystals), and five elements' mean surface energies within 21% of measurement; compounds' are untested."}, "notes": ["The slab has no spin, so any moment that Ni would take up at the face is left out.", "The surface stress is rough: in our test on one face of a metal, it went from 0.8 to 1.9 N/m with the mesh and the thickness.", "The slab is bare and stoichiometric. A learned potential (PET-OMat) chose its cut and starting positions, from which r²SCAN relaxed it. A reconstruction may have been missed, and no other thickness was tried.", "The remaining notes are on the crystal's structure and ground state.", "A real form can lie above another if it is made at high pressure or temperature. DFT can also misrank two forms, as r²SCAN puts rutile above anatase, and hcp Co above bcc."], "caution": "The crystal's structure or ground state is in some doubt; see the notes after the results.", "values": {"surface_energy_J_per_m2": 2.39, "work_function_eV": 4.06, "tensile_surface_stress_averaged_over_directions_N_per_m": 2.8, "outer_atoms_move_out_from_slab_middle_A": {"Nb": -0.21}}, "structure": {"cell": {"a": 6.142, "c": 4.963}, "sites": [["Nb", "8m", 0.1625, 0.3381, 0], ["Ni", "2a", 0, 0, 0.25], ["P", "2c", 0.5, 0.5, 0.25]], "relaxed_in": "r²SCAN", "starting_structure": "a calculated one from the Materials Project", "slab": {"atoms": 36, "thickness_A": 11.6, "surface_cell": {"a": 6.14, "b": 7.9, "gamma": 90.0}}}, "ground_state": {"method": "r²SCAN", "program": "dft", "energy_above_hull_meV_per_atom": 107, "magnetic_order": "none"}, "notes_on_the_results": {"notes": ["The cut breaks 37.1 Nb–Nb (2.82 to 3.26 Å), 8.2 Nb–Ni (2.62 Å), 8.2 Nb–P (2.61 Å), 2.1 Ni–Ni (2.48 Å) and 2.1 P–P (2.48 Å) bonds per nm², for the two new faces together.", "The remaining notes are on the crystal's structure and ground state.", "The crystal lies 107 meV per atom above another structure of this formula, one from our own calculations in space group P4/nbm."]}, "run_times": {"this_property": ["The learned potential PET-OMat, first guess at the structure, which DFT may not use (12 atoms): 8 s on 4 vCPUs (AMD EPYC).", "The learned potential PET-OMat, screening and relaxations of candidate slabs, 3 runs (at most 112 atoms): from 30 s (1 face) to 3.7 min (13 faces) on 16 vCPUs, summing to 4.8 min.", "r²SCAN relaxation in a fixed cell, 3 runs (cell with vacuum): from 65 s (36 atoms, 36 k-points, 7 steps) to 4.7 min (72 atoms, 18 k-points, 8 steps) on 16 vCPUs (Intel Xeon), summing to 7.7 min.", "r²SCAN single point, 4 runs: from 51 s (36 atoms, 81 k-points, cell with vacuum) to 4.9 min (72 atoms, 45 k-points, cell with vacuum) on 16 vCPUs (Intel Xeon), summing to 9.1 min.", "r²SCAN single point, 5 runs: from 24 s (12 atoms, 1,134 k-points) to 3.6 min (24 atoms, 99 k-points, cell with vacuum) on 4 vCPUs, summing to 6.1 min.", "r²SCAN relaxation in a fixed cell, 2 runs (24 atoms, 48 k-points, cell with vacuum): 97 s (5 steps) and 1.7 min (8 steps) on 4 vCPUs.", "Together these used 6.4 vCPU-hours.", "These runs were for 5 cuts of its faces together."]}}